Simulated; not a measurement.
{"formula": "Na14Cd2O9", "space_group": "P-3", "property": "point defect", "of": {"defect": "N on O's site", "site": ["O", "6g", 0.0388, 0.6947, 0.6598]}, "method": {"name": "HSE06 supercell at one k-point, with the atoms held where r²SCAN left them after a search in PBEsol, and corrected for its size", "program": "VASP 6.6.1, with our DFT code for the band gap and the permittivities, and pydefect 0.10.1 for the correction"}, "notes": ["Each charge's spin was chosen at a k-point that splits degenerate levels, and in PBEsol unless another came close there, so a higher one may be the true one. Only the nearest neighbours are listed, so longer bonds may be left out.", "The remaining notes are on the crystal's structure and ground state.", "The gap of an oxide of Zn, Cd, In or tetravalent Sn in r²SCAN is often half the real one."], "caution": "Some of these results are doubtful; see the notes after them.", "structure": {"cell": {"a": 6.728, "c": 9.374}, "sites": [["Na", "2c", 0, 0, 0.2539], ["Na", "6g", 0.0411, 0.3583, 0.0922], ["Na", "6g", 0.0609, 0.6867, 0.4094], ["Cd", "2d", "1/3", "2/3", 0.7403], ["O", "1a", 0, 0, 0], ["O", "2d", "1/3", "2/3", 0.9753], ["O", "6g", 0.0388, 0.6947, 0.6598]], "relaxed_in": "r²SCAN", "starting_structure": "a calculated one from the Materials Project"}, "values": {"host_band_gap_eV": 2.89, "stable_charges": [1, 0, -1], "transition_levels": [{"charges": "+1/0", "above_valence_band_eV": 0.77, "below_conduction_band_eV": 2.11}, {"charges": "0/-1", "above_valence_band_eV": 2.65, "below_conduction_band_eV": 0.24}]}, "ground_state": {"method": "r²SCAN", "program": "our DFT code", "energy_above_hull_meV_per_atom": 2, "magnetic_order": "none"}, "notes_on_the_results": {"notes": ["Charges from +1 to −1 were calculated, in a supercell of 75 atoms whose images lie 11.5 Å apart. There, at one mean-value k-point, away from Γ, VASP relaxed eleven defect structures with PBEsol, and then, with r²SCAN, the best at each charge that the defect held. A relaxation stops, often at its first step in the second functional, once it is predicted to gain under 4 meV more in the first or 8 meV in the second, and that gain is counted. One that runs out of steps may have up to 50 meV left. The size correction (after Kumagai and Oba) uses a static permittivity of 6.6 to 7.7 by axis. Of three sites it is on the one that is lowest at a charge of −1, by 0.02 and 0.45 eV in PBEsol. Its other charges were started only there, and on another site its levels may differ.", "VASP then ran HSE06 on three of the defect's structures and on the perfect cell, with the atoms held. Those are the states that were stable in r²SCAN or might become so, and the hybrid hasn't tested any other charge. The valence-band top is the perfect cell's highest level, moved by r²SCAN's step from its k-point to the true top, and the gap of 2.9 eV is HSE06's by our DFT code.", "As the Fermi level rises through the gap, the defect's charge goes from +1 to 0, then −1. (+1/0) lies 0.77 eV above the valence-band top and 2.11 eV below the conduction-band bottom. (0/−1) lies 2.65 eV above the valence-band top and 0.24 eV below the conduction-band bottom.", "Counting from the valence-band top, the study from r²SCAN's energies, in the same gap, has (+1/0) at 0.84 eV; (0/−1) at 2.56 eV.", "At a charge of −1, it has 1 Cd at 2.14 Å and 6 Na at 2.26 to 2.47 Å, where O had 1 Cd at 2.22 Å and 6 Na at 2.27 to 2.45 Å. At a charge of 0, with one unpaired electron and 91% of the atoms' spin on one N, it has 1 Cd at 2.22 Å and 6 Na at 2.33 to 2.56 Å, where O had 1 Cd at 2.22 Å and 6 Na at 2.27 to 2.45 Å. At a charge of +1, with two unpaired electrons and 83% of the atoms' spin on one N, it has 1 Cd at 2.26 Å and 6 Na at 2.40 to 2.64 Å, where O had 1 Cd at 2.22 Å and 6 Na at 2.27 to 2.45 Å.", "HSE06 often makes so wide a gap too narrow, by a few tenths of an eV or, in the widest, by over 2 eV, so levels may lie further from one edge or both than is given, and one just inside the true gap may be missed."], "on_the_method": {"known_error": "Only two deep acceptors' levels were checked, which were 0.06 and 0.13 eV deeper than measured."}}, "run_times": {"this_property": ["Our DFT code, r²SCAN single point (25 atoms, 24 k-points): 13 s on 4 vCPUs (AMD EPYC).", "Our DFT code, HSE06 single point (25 atoms, 24 k-points): 55 s on 16 vCPUs (AMD EPYC).", "Our DFT code, r²SCAN single point with band energies (25 atoms, 48 k-points, bands at 4 k-points): 16 s on 4 vCPUs (AMD EPYC).", "Our DFT code, r²SCAN DFPT Γ-point phonons, permittivity and Born charges with their ground state (25 atoms, 48 k-points, further k-points of its own for the field's response): 73 s on 16 vCPUs (AMD EPYC).", "pydefect, finite-size charge corrections, 13 runs: 2 to 3 s each on 4 vCPUs, summing to 33 s.", "Its runs, timed or not, include those on the perfect crystal, and the semilocal search for the defect's structures."]}}